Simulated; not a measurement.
{"formula": "Sc4InN3", "space_group": "P6_3/mmc", "property": "electric field gradients and quadrupole couplings", "method": {"name": "r²SCAN", "program": "dft", "known_error": "In our tests on 74 crystals, 83 quadrupole couplings of various elements lay typically 10% from the measured ones, and within 25% four times in five, though small ones can be far off."}, "notes": ["The gradients are for atoms at rest. Vzz is the tensor's principal value of largest size. A coupling is the size of eQVzz/h, for the isotope's tabulated quadrupole moment Q (Stone, IAEA, INDC(NDS)-0833, 2021). A site's number counts its element's sites in the structure's order.", "Spin–orbit coupling is left out, which can move the gradients at and beside In. In our tests it moved some heavy elements' by next to nothing, and Bi's in Bi₂Se₃ by over half."], "values": {"sites": {"Sc1": {"Vzz_1e21_V_per_m2": 1.67, "asymmetry": 0.0, "isotope": "45Sc", "quadrupole_coupling_size_MHz": 8.87, "highest_NQR_line_MHz": 1.9}, "Sc2": {"Vzz_1e21_V_per_m2": 0.09, "asymmetry": 0.0, "isotope": "45Sc", "quadrupole_coupling_size_MHz": 0.505, "highest_NQR_line_MHz": 0.108}, "In": {"Vzz_1e21_V_per_m2": -28.6, "asymmetry": 0.0, "Vzz_axis": "along c", "isotope": "115In", "quadrupole_coupling_size_MHz": 534, "highest_NQR_line_MHz": 89.0}, "N1": {"Vzz_1e21_V_per_m2": 0.33, "asymmetry": 0.0, "isotope": "14N", "quadrupole_coupling_size_MHz": 0.163, "highest_NQR_line_MHz": 0.122}, "N2": {"Vzz_1e21_V_per_m2": 0.37, "asymmetry": 0.0, "isotope": "14N", "quadrupole_coupling_size_MHz": 0.182, "highest_NQR_line_MHz": 0.137}}}, "structure": {"cell": {"a": 3.224, "c": 25.209}, "sites": [["Sc", "4e", 0, 0, 0.1492], ["Sc", "4f", "1/3", "2/3", 0.0497], ["In", "2c", "1/3", "2/3", 0.25], ["N", "2a", 0, 0, 0], ["N", "4f", "1/3", "2/3", 0.605]], "relaxed_in": "r²SCAN", "starting_structure": "a calculated one from the Open Quantum Materials Database"}, "ground_state": {"method": "r²SCAN", "program": "dft", "energy_above_hull_meV_per_atom": 0, "magnetic_order": "none"}, "notes_on_the_results": {"notes": ["By Löwdin's projections, In's p orbital along the axis of Vzz holds 1.17 electrons, and the two across it 0.64 each on average. These counts move charge from anions to cations, so they compare only between sites with like neighbours, and to about 0.03 electron. In our tests such counts followed large changes of a gradient, but not always those of about 10%.", "At Sc1, Sc2, N1 and N2, a coarser mesh of k-points may change the gradient by up to a quarter, or by 0.04 × 10²¹ V/m² where it is small."]}, "run_times": {"this_property": ["r²SCAN single point with electric field gradients (16 atoms, 1,200 k-points): 10 s on 16 vCPUs (AMD EPYC).", "r²SCAN single point with electric field gradients (16 atoms, 450 k-points): 16 s on 4 vCPUs (AMD EPYC).", "r²SCAN single point (16 atoms, 450 k-points): 27 s on 4 vCPUs (AMD EPYC).", "Together these used 5.5 vCPU-minutes."]}}